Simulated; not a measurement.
{"formula": "Bi2O3", "space_group": "P2_1/c", "property": "sound speeds, the Debye temperature, and rough estimates of the thermal conductivity", "method": {"name": "Christoffel's equation for sound, starting from the crystal as relaxed in rev-vdW-DF2", "program": "VASP 6.6.1", "run_in": "rev-vdW-DF2", "by_quantity": ["Debye temperature, longitudinal speed of sound, transverse speed of sound: rev-vdW-DF2, from the elastic constants"], "in_general": "The elastic constants, from strained cells in the ground state's own method, give the speeds and the Debye temperature. Cahill's model gives the conductivity of a glass, and Slack's formula a rough one for the crystal, with no scattering calculated and the anharmonicity guessed from Poisson's ratio. In our test on 51 measured crystals, with r²SCAN's elastic constants, Slack's was typically off by a factor of 2.6, either way. The ground state's own program gives the stresses. Our own scripts fit the elastic constants to them, and apply the published formulas."}, "structure": {"cell": {"a": 5.91, "b": 8.138, "c": 7.479, "beta": 112.42}, "sites": [["Bi", "4e", 0.0229, 0.1874, 0.3667], ["Bi", "4e", 0.4609, 0.5435, 0.7243], ["O", "4e", 0.2293, 0.533, 0.986], ["O", "4e", 0.2642, 0.5515, 0.3761], ["O", "4e", 0.2774, 0.204, 0.2069]], "relaxed_in": "rev-vdW-DF2", "starting_structure": "a measured one from the Crystallography Open Database"}, "values": {"longitudinal_sound_speed_of_a_polycrystal_in_km/s": 3.37, "shear_sound_speed_of_a_polycrystal_in_km/s": 1.85, "Debye_mean_of_the_sound_speeds_in_km/s": 2.03, "highest_sound_speed_in_any_direction_in_km/s": 4.02, "lowest_sound_speed_in_any_direction_in_km/s": 1.4, "acoustic_impedance_of_a_polycrystal_in_MRayl": 31.4, "Debye_temperature_from_the_elastic_constants_in_K": 237, "least_lattice_thermal_conductivity_at_300_K_by_Cahill's_model_in_W/(m_K)": 0.58, "lattice_thermal_conductivity_at_300_K_by_Slack's_formula_in_W/(m_K)": 1.6}, "notes_on_the_results": {"notes": ["Sound, from the elastic constants by VASP's rev-vdW-DF2: in a polycrystal 3.37 km/s lengthwise and 1.85 in shear, from a bulk modulus of 63.4 GPa, a shear modulus of 31.8 GPa and a density of 9.31 g/cm³. Its acoustic impedance is 31.4 MRayl.", "The three waves' speeds in km/s are 3.42, 2.18 and 1.88 along a; 2.91, 2.25 and 1.64 along b; 3.63, 1.88 and 1.64 along c. Over all directions they range from 1.40 to 4.02.", "Debye temperature: 237 K, from a mean speed of 2.03 km/s, which is over the single crystal's directions and weights the slowest waves most.", "Cahill's model gives 0.58 W/(m K) at 300 K for the conductivity that its lattice would have as a glass, which is roughly the least that it could have.", "Slack's formula gives 1.6 W/(m K) at 300 K, for 20 atoms in the primitive cell and a Grüneisen parameter of 1.69, which is only guessed from Poisson's ratio, 0.29. No scattering of phonons was calculated."]}, "run_times": {"this_calculation": ["The learned potential PET-OMat, finite-difference Hessian to precondition DFT's relaxation, 9 runs (20 atoms): 9 to 19 s each on 4 vCPUs, summing to 2.5 min.", "VASP, rev-vdW-DF2 relaxation in a fixed cell for the elastic constants, 9 runs (20 atoms, 60 k-points): from 2.8 min (2 steps) to 13 min (4 steps) on 32 vCPUs, summing to 59 min.", "Together these used 32 vCPU-hours."]}}